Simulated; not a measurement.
{"title": "Diffusion of Ag through NbC, by Nb vacancies", "series": ["Ag in conducting carbides, on a metal's site", "Guests in NbC, on the Nb site"], "method": "Plane-wave PAW DFT in our DFT code, in a neutral periodic cell of the ideal crystal, of fixed size, at 0 K, with no zero-point energy or spin–orbit coupling. The learned potential PET-OMat-S 1.0 proposed starting structures, and gives none of the values. r²SCAN relaxed them with quicker settings: a 2×2×2 k-mesh, a smearing of 0.2 eV, coarser grids, larger cores for a host's late metals, and plane waves that fade out around 390 eV. r²SCAN's energies are single points at those structures, on a 5×5×5 mesh (interpolated from a coarser one) with that cutoff at 450 eV and a search for lower electronic and magnetic states, and are extrapolated from a smearing of 0.1 eV to none. PBEsol, RPBE and optB86b-vdW gave single points on the coarse mesh, with spin only where r²SCAN has moments and with those structures stretched to each one's own lattice, and take r²SCAN's correction for the mesh.", "search": "The potential found 70 forms and tried 332 paths between them. r²SCAN then made 36 relaxations, screened the saddles that could matter by single points, and made 32 climbing-image elastic bands, from bent starts. No saddle's vibrations were calculated. The search allows one vacancy, within 5.8 Å of the guest, and at most one host atom on a wrong site, so it leaves out clusters of vacancies. This is diffusion through the perfect lattice, while in a real film grain boundaries are often much faster.", "definitions": "The migration barrier is the highest saddle of the lowest path found on which the guest can travel without end, over the defect's lowest form. The pair has to travel as a whole, so the vacancy must also get round the guest, or leave it and come back. A binding energy is positive where the two attract. The activation energies are the highest saddle over the lone guest on its site, with and without the cost of making the vacancy, and hold at low temperature while few guests are paired. But where a vacancy costs less than the binding energy, most guests on these sites are paired in equilibrium, so the one with equilibrium vacancies counts from the pair, and equals the migration barrier. Clusters aren't allowed for. A guest that prefers another sort of site has to pay that difference too. A removed host atom goes to a reservoir at either of two limits. Each is where the host meets that pure element (body-centred cubic Nb; diamond) or, if that comes first, where the other element's vacancies cost nothing. Each method has its own limits, which are named as in r²SCAN. These are outer bounds, which ignore antisites, the host's other compounds and any that the guest would form. A relaxation volume is by how much the defect would swell a free crystal, and directions are on the conventional cell's three axes.", "known_errors": "Against measurements, the main method's activation energies with equilibrium vacancies, taken at a pure element's chemical potential or midway between the two and not at these records' narrower limits, were 51% off on average (2.25 eV, and at worst 101% too high, for Mo in MoSi₂) for 10 cases in TiC, ZrC, NbC, NiAl, MoSi₂, TiSi₂, CoSi₂ and TiN, and 9 were too high. That misses our mark for the values. The other functionals erred alike. The cell's size and the search's limits explain a part. The rest, which wasn't tested, is probably that real samples are off stoichiometry, and diffuse by clusters of defects or along boundaries. So diffusion in a real film may be many decades faster. The barrier wasn't checked apart from the other terms. In tests, a final mesh 1.6 times as dense moved 9 barriers by 0.01 eV on average (0.4% of their size, and 0.03 eV at most), and 21 vacancies' formation energies by 0.03 eV on average (1.4% of their size, and 0.13 eV at most). Cells of twice the size moved 14 barriers by 0.09 eV on average (3.0% of their size, and 0.39 eV at most), and 12 vacancies' formation energies by 0.07 eV on average (2.3% of their size, and 0.29 eV at most). VASP in our DFT code's place moved 7 barriers by 0.01 eV on average (0.3% of their size, and 0.02 eV at most), and 4 vacancies' formation energies by 0.01 eV on average (0.3% of their size, and 0.02 eV at most). The search can miss a lower path or form. Of 53 routes that a test searched again, twice as hard and with other potentials, 4 ended with a saddle or a resting form over 0.1 eV lower, and 2 with one that much higher, by up to 23% of the barrier. Binding energies are less sure in proportion. The denser mesh moved 7 of them by 0.03 eV on average (9% of their size, and 0.06 eV at most), and the larger cells moved 10 by 0.04 eV (10%, and 0.14 eV at most).", "doubts": ["Some of these results are doubtful; see the notes after them."], "host": {"name": "NbC", "structure": "rock salt", "space_group": "Fm-3m (225)", "r²SCAN lattice constants, Å": [4.482, 4.482, 4.482], "r²SCAN bulk modulus, GPa": 311, "supercell": "128 sites, at least 12.68 Å from their images", "formation energy, eV per atom": {"r²SCAN": -0.69, "PBEsol": -0.63, "RPBE": -0.61, "optB86b-vdW": -0.65}, "r²SCAN mean Bader charges, e": {"Nb": 1.85, "C": -1.85}, "r²SCAN chemical potentials, in eV from the pure elements'": {"Nb-rich (where C vacancies cost nothing)": {"Nb": -1.32, "C": -0.06}, "C-rich": {"Nb": -1.38, "C": 0.0}}}, "values": {"migration barrier, eV": {"r²SCAN": 3.47, "PBEsol": 3.68, "RPBE": 3.42, "optB86b-vdW": 3.55}, "vacancy's formation energy, eV": {"against pure Nb": {"r²SCAN": 4.43, "PBEsol": 4.94, "RPBE": 4.22, "optB86b-vdW": 4.68}, "Nb-rich (where C vacancies cost nothing)": {"r²SCAN": 3.11, "optB86b-vdW": 3.5}, "C-rich": {"r²SCAN": 3.04, "optB86b-vdW": 3.38}}, "activation energy with equilibrium vacancies, eV": {"Nb-rich (where C vacancies cost nothing)": {"r²SCAN": 6.55, "optB86b-vdW": 6.81}, "C-rich": {"r²SCAN": 6.49, "optB86b-vdW": 6.69}}, "binding energy of the lowest pair, eV": {"r²SCAN": 0.03, "PBEsol": 0.55, "RPBE": 0.43, "optB86b-vdW": 0.24}, "activation energy at a fixed concentration of vacancies, eV": {"r²SCAN": 3.44, "PBEsol": 3.12, "RPBE": 2.99, "optB86b-vdW": 3.31}, "r²SCAN binding energy of a pair 5.49 Å apart, partly with the quicker settings, eV": -0.12, "the path's highest hop that moves the guest": {"in which": "an atom of C moves 1.96 Å, an atom of C moves 1.96 Å and the guest moves 1.81 Å", "its top over the lowest pair, eV": {"r²SCAN": 2.29, "PBEsol": 2.83, "RPBE": 2.35, "optB86b-vdW": 2.45}}, "directions": "That barrier is for travel in all three dimensions.", "agreement": "r²SCAN, PBEsol, RPBE and optB86b-vdW put the migration barrier from 3.42 to 3.68 eV, a spread of 7% of r²SCAN's value."}, "rates": {"about": "Each is log₁₀ of a rate in s⁻¹, as ν exp(−E/kT) with that functional's energy. ν is 6.5 THz, the frequency in a sine-shaped well of the limiting hop's r²SCAN height, length and mass. That leaves out the entropy and the number of equivalent hops, which can add two or more decades, and an error of 0.1 eV is 0.75 decades at 400 °C.", "one pair's passages over the highest saddle": {"100 °C": {"r²SCAN": -34.1, "PBEsol": -36.8, "RPBE": -33.4, "optB86b-vdW": -35.2}, "400 °C": {"r²SCAN": -13.2, "PBEsol": -14.7, "RPBE": -12.8, "optB86b-vdW": -13.8}, "800 °C": {"r²SCAN": -3.5, "PBEsol": -4.5, "RPBE": -3.3, "optB86b-vdW": -3.9}}}, "the lowest form, in r²SCAN": {"form": "The guest lies off the sites, 0.76 Å from the nearest. Empty or shared sites: Nb (0.8 Å from the guest), C (1.5 Å from the guest), Nb (3.7 Å from the guest). An atom of C (4.3 Å from the guest) lies off the sites, 1.48 Å from an atom of C.", "guest's nearest atoms' distances, Å": {"C": [2.43, 2.43, 2.45, 2.45, 3.07], "Nb": [2.84, 2.84, 2.84, 2.85]}, "guest's Bader charge, e": -0.1, "guest's Bader volume, Å³": 17.4, "guest's moment, μB": 0.0, "relaxation volume, Å³": 0.2, "atoms around the guest (x y z from it, Å)": "C -0.77 -2.30 -0.02; C -0.77 0.02 2.30; C -0.75 0.02 -2.33; C -0.75 2.33 -0.02; Nb 1.52 -2.39 -0.01; Nb 1.52 0.01 2.40; Nb 1.48 0.03 -2.42; Nb 1.48 2.43 -0.01; C -3.07 0.02 -0.01; Nb -0.73 -2.18 2.18; Nb -0.72 2.21 2.17; Nb -0.74 -2.18 -2.22; Nb -0.74 2.22 -2.21; C 1.48 -2.21 2.22; C 1.49 -2.21 -2.24; C 1.49 2.24 2.21"}, "the highest saddle, in r²SCAN": {"on a hop in which": "an atom of Nb moves 0.64 Å and an atom of C moves 0.59 Å", "guest's nearest atoms' distances, Å": {"C": [2.39, 2.41, 2.46, 2.48, 3.0], "Nb": [2.79, 2.84, 2.88, 2.89]}, "guest's Bader charge, e": -0.09, "guest's Bader volume, Å³": 17.1, "guest's moment, μB": 0.0, "relaxation volume, Å³": 5.7, "atoms around the guest (x y z from it, Å)": "C -0.03 -2.28 -0.74; C 2.30 0.05 -0.72; C -2.34 0.05 -0.75; C -0.14 2.41 -0.56; Nb 0.23 2.00 1.94; Nb -0.02 -2.37 1.57; Nb -2.43 0.05 1.55; Nb 2.42 0.03 1.57; C -0.03 0.05 -3.00; Nb 2.17 -2.15 -0.69; C -0.92 2.97 0.55; Nb -2.23 -2.13 -0.69; Nb 2.23 2.24 -0.71; C -2.00 2.29 1.41; Nb -2.43 2.19 -0.87; C 2.21 -2.18 1.52; C -2.25 -2.16 1.52"}, "path": {"about": "Energies here are r²SCAN's with the quicker settings, over form A, which is the lowest with the final ones. These hops can be repeated without end, and each round advances the guest by 1.58 Å along [1 0 -1] on average.", "forms": {"A": {"energy, eV": 0.0, "form": "The guest lies off the sites, 0.76 Å from the nearest. Empty or shared sites: Nb (0.8 Å from the guest), C (1.5 Å from the guest), Nb (3.7 Å from the guest). An atom of C (4.3 Å from the guest) lies off the sites, 1.48 Å from an atom of C."}, "B": {"energy, eV": 0.06, "form": "The guest lies off the sites, 0.82 Å from the nearest. Empty or shared sites: Nb (0.8 Å from the guest), C (1.4 Å from the guest), Nb (2.5 Å from the guest). An atom of C (3.0 Å from the guest) lies off the sites, 1.34 Å from an atom of C."}, "C": {"energy, eV": 0.09, "form": "The guest is on a site of Nb, 0.65 Å from its centre. Empty or shared sites: C (1.6 Å from the guest), Nb (2.7 Å from the guest). An atom of C (3.0 Å from the guest) lies off the sites, 1.48 Å from an atom of C."}, "D": {"energy, eV": 0.45, "form": "The guest lies off the sites, 0.97 Å from the nearest. Empty or shared sites: Nb (1.0 Å from the guest), C (1.4 Å from the guest), Nb (2.4 Å from the guest). An atom of C (3.2 Å from the guest) lies off the sites, 1.34 Å from an atom of C."}, "E": {"energy, eV": 0.15, "form": "The guest lies off the sites, 1.01 Å from the nearest. Empty or shared sites: Nb (1.0 Å from the guest), C (1.3 Å from the guest), Nb (2.3 Å from the guest). An atom of C (3.1 Å from the guest) lies off the sites, 1.49 Å from an atom of C."}, "F": {"energy, eV": 0.12, "form": "The guest lies off the sites, 0.82 Å from the nearest. Empty or shared sites: Nb (0.8 Å from the guest), C (1.5 Å from the guest), Nb (2.5 Å from the guest). An atom of C (2.9 Å from the guest) lies off the sites, 1.4 Å from an atom of C."}, "G": {"energy, eV": 0.29, "form": "The guest is on a site of Nb, 0.44 Å from its centre. Empty site: Nb (2.7 Å from the guest)."}, "H": {"energy, eV": 3.23, "form": "The guest is on a site of Nb, 0.62 Å from its centre. Empty or shared sites: C (1.6 Å from the guest), Nb (2.8 Å from the guest), Nb (3.9 Å from the guest). An atom of Nb (2.8 Å from the guest) lies off the sites, 1.98 Å from an atom of C. An atom of C (3.2 Å from the guest) lies off the sites, 1.5 Å from an atom of C."}, "I": {"energy, eV": 3.07, "form": "The guest lies off the sites, 0.81 Å from the nearest. Empty or shared sites: Nb (0.8 Å from the guest), C (1.4 Å from the guest), Nb (3.7 Å from the guest). An atom of C (3.0 Å from the guest) lies off the sites, 1.44 Å from an atom of C."}, "J": {"energy, eV": 2.25, "form": "The guest lies off the sites, 0.78 Å from the nearest. Empty or shared sites: Nb (0.8 Å from the guest), C (1.5 Å from the guest), Nb (3.7 Å from the guest). An atom of C (2.2 Å from the guest) lies off the sites, 1.52 Å from an atom of C."}}, "hops": [{"from": "B", "to": "C", "in which": "an atom of C moves 0.65 Å and an atom of C moves 0.57 Å", "top, eV": 0.42}, {"from": "C", "to": "D", "in which": "an atom of C moves 0.67 Å", "top, eV": 0.64}, {"from": "D", "to": "E", "in which": "an atom of C moves 0.63 Å and an atom of C moves 0.51 Å", "top, eV": 0.61}, {"from": "E", "to": "F", "in which": "an atom of C moves 1.1 Å", "top, eV": 0.57}, {"from": "F", "to": "G", "in which": "an atom of C moves 2.15 Å", "top, eV": 2.63}, {"from": "G", "to": "F", "in which": "an atom of C moves 2.15 Å", "top, eV": 2.63}, {"from": "F", "to": "E", "in which": "an atom of C moves 1.1 Å", "top, eV": 0.57}, {"from": "E", "to": "D", "in which": "an atom of C moves 0.63 Å and an atom of C moves 0.51 Å", "top, eV": 0.61}, {"from": "D", "to": "C", "in which": "an atom of C moves 0.67 Å", "top, eV": 0.64}, {"from": "C", "to": "H", "in which": "an atom of Nb moves 2.51 Å", "top, eV": 3.39}, {"from": "H", "to": "I", "in which": "an atom of Nb moves 0.64 Å and an atom of C moves 0.59 Å", "top, eV": 3.44}, {"from": "I", "to": "J", "in which": "an atom of C moves 1.24 Å", "top, eV": 3.22}, {"from": "J", "to": "J", "in which": "an atom of C moves 0.69 Å", "top, eV": 2.51}, {"from": "J", "to": "I", "in which": "an atom of C moves 1.24 Å", "top, eV": 3.22}, {"from": "I", "to": "H", "in which": "an atom of Nb moves 0.64 Å and an atom of C moves 0.59 Å", "top, eV": 3.44}, {"from": "H", "to": "C", "in which": "an atom of Nb moves 2.51 Å", "top, eV": 3.39}, {"from": "C", "to": "B", "in which": "an atom of C moves 0.65 Å and an atom of C moves 0.57 Å", "top, eV": 0.42}, {"from": "B", "to": "B", "in which": "an atom of C moves 1.96 Å, an atom of C moves 1.96 Å and the guest moves 1.81 Å", "top, eV": 2.36}]}, "notes_on_the_results": {"doubts": ["In PBEsol and RPBE, unlike r²SCAN, this ideal crystal would gain by forming vacancies or its elements at any chemical potentials, so they have no values at the limits. In PBEsol that may come only from a slight distortion of the perfect supercell.", "A host atom's hop limits the path, and atoms can take wrong sites well under its top. Cycles with two host atoms on wrong sites weren't tried, so the barrier is an upper bound.", "The host's atoms are arranged otherwise in the lowest pair than round the lone vacancy. The other methods take r²SCAN's choice for each, which may itself make their binding energies differ."]}, "run_times": ["r²SCAN relaxation of the perfect supercell, in our DFT code (128 atoms): 99 s on 16 vCPUs (AMD EPYC).", "r²SCAN single points at the full cutoff, on the fine mesh with a search for lower electronic states, and on the coarse mesh, in our DFT code, 2 runs (127 to 128 atoms): 516 to 531 s each on 16 vCPUs (AMD EPYC).", "single points in PBEsol, RPBE, optB86b-vdW, in our DFT code, 2 runs (127 to 128 atoms): 107 to 116 s each on 8 vCPUs (AMD EPYC).", "relaxations of a reference crystal or molecule in each functional, in our DFT code, 8 runs (1 to 8 atoms): 4 to 16 s each on 8 vCPUs (AMD EPYC, Intel Xeon).", "a search for forms and paths with the learned potential PET-OMat-S 1.0, which only proposes structures (127 atoms): 3,494 s on 8 vCPUs (Intel Xeon).", "a stretch of the search for the lowest path, which is many r²SCAN relaxations and elastic bands, in our DFT code (127 atoms): 926 s on one H100.", "r²SCAN single points at the full cutoff, on the fine mesh with a search for lower electronic states, and on the coarse mesh, in our DFT code, 9 runs (127 to 128 atoms): 31 to 55 s each on one H100.", "single points in PBEsol, RPBE, optB86b-vdW, in our DFT code, 2 runs (127 to 128 atoms): 13 to 68 s each on one H100.", "single points in HSE06, in our DFT code (127 atoms): 53 s on one H100.", "a search for single sites' forms with the learned potential PET-OMat-S 1.0, which only proposes structures, 2 runs (127 to 128 atoms): 76 to 439 s each on 4 vCPUs (AMD EPYC, Intel Xeon).", "r²SCAN relaxations of one site, in our DFT code, 2 runs (127 to 128 atoms): 110 to 807 s each on 8 vCPUs (AMD EPYC)."]}